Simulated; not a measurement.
{"formula": "Pd3Ag2", "space_group": "R-3m", "property": "magnetic moments under pressure", "method": {"name": "r²SCAN, from cells of slightly less and more volume with the shape and atoms relaxed, at 0 K", "program": "dft", "known_error": "In our tests of r²SCAN on three strongly magnetic metals, the net moment's fall with pressure was within 12% of the measured one in two of them, but three times too small in YFe₂, and in 29 crystals whose d ln m/d ln V was 1 or more, another meta-GGA found no magnetic order in half, and typically differed by a factor of two in the rest."}, "caution": "The crystal's structure or ground state is in some doubt; see the notes after the results.", "values": {"log_moment_slope_with_log_volume": 0.98, "hydrostatic_bulk_modulus_GPa": 147}, "structure": {"cell": {"a": 2.809, "c": 34.609}, "sites": [["Pd", "3a", 0, 0, 0], ["Pd", "6c", 0, 0, 0.3984], ["Ag", "6c", 0, 0, 0.2015]], "relaxed_in": "r²SCAN", "starting_structure": "a calculated one from the Alexandria database"}, "ground_state": {"method": "r²SCAN", "program": "dft", "energy_above_hull_meV_per_atom": 37, "magnetic_order": "ferromagnetic", "kind_of_order_is_decided_in_this_method": false}, "notes_on_the_results": {"notes": ["With 2% less and more volume (steps of 0.02 in ln V), and the shape and atoms relaxed, in the same magnetic order, the pressure changes by +3.11 and −2.76 GPa, which is a bulk modulus of 147 GPa. Each 1% of volume changes a by 0.33% and c by 0.33%.", "The integral of the spin density's size, which is 0.16 μB per atom, changes by −2.00% when squeezed and by +1.90% when stretched, so d ln m/d ln V is 0.98. The net moment changes by −0.012 and +0.011 μB per formula unit.", "The remaining notes are on the crystal's structure and ground state.", "The magnetic order is undecided, since the lowest states are too close to rank with confidence. DFT often gives a metal weak moments that the real one lacks, so this one's may not be real."]}, "run_times": {"this_property": ["r²SCAN relaxation in a fixed cell, 5 runs (5 atoms, 1,323 k-points, spin-polarised): from 10 s (3 steps) to 14 s (4 steps) on 16 vCPUs (AMD EPYC), summing to 61 s."]}}